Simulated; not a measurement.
{"formula": "Al(SeH)Se", "space_group": "Pm", "property": "orbital make-up of the electronic states", "method": {"name": "r²SCAN+rVV10, with Löwdin's projections of the states", "program": "our DFT code", "known_error": "In our tests on 61 crystals, our DFT code and VASP agreed within 0.05 eV on a centre and 1 point on a share nine times in ten, but another choice of orbitals often changes a share by 10 to 60% of itself, and typically moves a centre by 0.1 eV, or by 0.3 for an early metal's d and 0.7 for a metal's p."}, "notes": ["Our DFT code projects the states on free atoms' orbitals, made orthogonal by Löwdin's method, and our own script averages over energy, so counts and shares are approximate.", "A shell's centre is the mean energy of the middle 80% of its filled states, over all its element's atoms, and its marks are the means around their 10% and 90% points. Its count includes its share of the bonds, so a formally empty shell has one too.", "Energies are from the valence-band top, and states are counted down to −12 eV, or −17 for Al 3p and Se 4p. A shell may have gaps between its marks, so its centre is a mean and needn't be a level. Weight in a distant band can pull a mark far out, and the centre too.", "The shares of the highest filled and the lowest empty state are means over any states that are degenerate with them. Those within 0.3 eV can differ, since a flatter band nearby can outweigh that state.", "The rest of the states lies in shells that aren't named, such as most elements' outer s, or in no orbital, as between the atoms.", "These states are calculated without spin–orbit coupling, which would split Se 4p.", "The remaining notes are on the crystal's structure and ground state.", "The gap in r²SCAN+rVV10 is typically 20 to 30% too narrow, by our tests."], "values": {"filled_shells": {"Al 3p": {"electrons_per_atom": 1.6, "centre_eV": null, "lower_mark_eV": null, "upper_mark_eV": -1.5}, "H 1s": {"electrons_per_atom": 0.7, "centre_eV": -5.01, "lower_mark_eV": -5.4, "upper_mark_eV": -3.1}, "Se 4p": {"electrons_per_atom": 4.5, "centre_eV": -2.36, "lower_mark_eV": -5.1, "upper_mark_eV": -0.5}}, "shares_within_0.3_eV_of_the_valence_band_top_percent": {"Se 4p": 95, "Al 3p": 2, "H 1s": 1, "the rest": 2}, "shares_within_0.3_eV_of_the_conduction_band_bottom_percent": {"Al 3p": 41, "Se 4p": 16, "H 1s": 10, "the rest": 33}, "shares_of_the_highest_filled_state_percent": {"Se 4p": 97, "Al 3p": 1, "the rest": 2}, "shares_of_the_lowest_empty_state_percent": {"Al 3p": 43, "Se 4p": 17, "H 1s": 10, "the rest": 30}}, "structure": {"cell": {"a": 5.387, "b": 6.082, "c": 5.359, "beta": 89.91}, "sites": [["Al", "2c", 0, 0.2499, 0], ["H", "1a", 0.0827, 0, 0.5503], ["H", "1b", 0.4617, 0.5, 0.0444], ["Se", "1a", 0.2715, 0, 0.7614], ["Se", "1a", 0.7739, 0, 0.2484], ["Se", "1b", 0.2642, 0.5, 0.2474], ["Se", "1b", 0.7798, 0.5, 0.7479]], "relaxed_in": "r²SCAN+rVV10", "starting_structure": "a calculated one from the Open Quantum Materials Database"}, "ground_state": {"method": "r²SCAN+rVV10", "program": "our DFT code", "energy_above_hull_meV_per_atom": 12, "magnetic_order": "none"}, "notes_on_the_results": {"notes": ["Part of Al 3p lies far down, among the s bands, which pull its lower mark down to −13.1 eV, and can pull its centre too, which comes out at −5.59 eV, so neither is given as a value."]}, "run_times": {"this_property": ["Our DFT code, r²SCAN+rVV10 single point with density of states (8 atoms, 100 k-points, 1,089-point k-mesh for the density of states): 15 s on 16 vCPUs (AMD EPYC)."]}}